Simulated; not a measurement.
{"formula": "La2MgAl", "space_group": "Imm2", "property": "Bader charges", "method": {"name": "r²SCAN, with Bader's analysis of the density", "program": "our DFT code", "known_error": "In our tests on over 100 crystals, our DFT code's and VASP's mean charges of an element differed by 0.01 e in the median, and by about 0.3 e at most, in perchlorates, where our DFT code's match a calculation with all the electrons."}, "notes": ["Sites are numbered by element in the order of the structure's list, and are given only where an element's atoms differ by 0.05 e or more.", "A Bader charge is not an oxidation state: in a salt it's usually smaller, and in an alloy it also counts how the atoms share the space.", "Our own script averages the atoms' charges, and gives any maximum of the density on a bond between two like atoms of a non-metal or metalloid to those atoms.", "Electrons between the atoms, as in an electride, count as an atom's unless the density has a maximum there."], "caution": "The crystal's structure or ground state is in some doubt; see the notes after the results.", "structure": {"cell": {"a": 3.898, "b": 5.387, "c": 10.924}, "sites": [["La", "2a", 0, 0, 0], ["La", "2b", 0, 0.5, 0.2225], ["Mg", "2a", 0, 0, 0.4454], ["Al", "2b", 0, 0.5, 0.7606]], "relaxed_in": "r²SCAN", "starting_structure": "a calculated one from the Alexandria database"}, "values": {"mean_charges_e": {"La": 0.72, "Mg": 0.33, "Al": -1.76}, "charges_of_unlike_sites_e": {"La1": 0.69, "La2": 0.75}, "mean_basin_volumes_Å3": {"La": 29.8, "Mg": 18.7, "Al": 36.5}}, "ground_state": {"method": "r²SCAN", "program": "our DFT code", "energy_above_hull_meV_per_atom": 66, "magnetic_order": "ferromagnetic", "kind_of_order_is_decided_in_this_method": false}, "notes_on_the_results": {"notes": ["The remaining notes are on the crystal's structure and ground state.", "Another structure of this formula, one from the Materials Project in space group Fm-3m, lies 42 meV per atom below the crystal.", "The magnetic order is undecided, since a rougher run with opposed spins, which are slight within the atomic spheres, ended near or below parallel spins and wasn't followed up. DFT often gives a metal weak moments that the real one lacks, so this one's may not be real."]}, "run_times": {"this_property": ["Our DFT code, r²SCAN single point with Bader charges (4 atoms, 1,728 k-points, spin-polarised): 75 s on 16 vCPUs (Intel Xeon)."]}}